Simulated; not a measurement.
{"property": "core-level binding energies and their shifts (XPS)", "surface": "bare Al(111)", "species": "N2H4 (hydrazine), adsorbed whole. 1 of its N is bonded to 1 Al of the surface.", "structure_from": "r²SCAN+rVV10 in our DFT code relaxed it, after a search with a learned potential. It's the lowest structure found in which the adsorbate stays whole, and its reactions, which may lead lower, weren't searched for. In that functional it lies at -0.93 eV from the clean slab and the free adsorbate.", "series": ["Core levels after adsorption of N2H4 on the close-packed faces of bare metals, changing the metal"], "slab": "The slab was cut from the bulk crystal, with 4 atomic layers. The lowest 2 are held at the bulk's places. Here its cell has 64 Al, 2 N and 4 H in all, on 1.10 nm², which makes 0.91 of the added species per nm².", "definition": "A binding energy is the energy that takes one electron out of that atom's core shell, with the other electrons relaxed and the nuclei held, as in the main line of an X-ray photoelectron spectrum (XPS). It counts from the Fermi level. For a shift from a gas, the clean face's work function is added. A shift is this line less the other, so that a positive one is a higher binding energy. Its initial-state part is the change in the depth of the shell's Kohn–Sham level without a hole, and its final-state part is the rest, which is negative where the hole is better screened. Satellites, multiplets and vibrations are left out.", "method": "Plane-wave PAW DFT in VASP 6.6.1, in r²SCAN, RPBE and PBEsol, all on that one structure, with a cutoff of 450 eV, real-space projectors, Gaussian smearing of 0.15 eV, a Γ-centred 3×3 mesh, and the Coulomb kernel cut off across the vacuum. The PAW files are Al_GW, N_GW and H. Each energy is the difference of two self-consistent total energies, with and without the hole (ΔSCF). The hole is spherical and has no spin, and the rest of the core is frozen. The runs have no spin. The electron goes to the Fermi level. Our own classical correction, for a charge and its mirror image with the calculated dipole, takes out the repulsion of the hole's periodic images. Charges are Bader's, from critic2, and count the hole's own. They're only a rough guide to a shift, since a hole makes its atom's basin swell, and the border between two atoms of one element moves easily. So a species' gain of Bader electrons overstates what the hole draws from the slab, most of all where its atom is bonded to the surface. A bond here is a distance within about 0.4 Å of the sum of two covalent radii.", "scale": "The calculation gives only differences, so each functional is made to match one measured line of each element, which no shift depends on: N 1s at 405.52 eV in NH3 gas (as given by Jana and Herbert, 2023); Al 2p3/2 at 72.7 eV from the Fermi level in aluminium (as given by Preobrajenski et al., 2021).", "known_errors": "Our lab check was on faces of metals, clean and with atoms or small molecules. r²SCAN missed 19 measured shifts of the substrate's own top atoms by 0.07 eV on average, or 20% of their mean size (RPBE by 0.06 eV and PBEsol by 0.06 eV), and by 0.1 at most, and had the right sign in 15 of the 15 of 0.2 eV or more. It missed 34 binding energies by 0.20 eV on average, or 0.05% (RPBE by 0.26 eV and PBEsol by 0.27 eV), and by 0.7 at most. In a change of those from one species or surface to another it missed by 0.29 eV, or 23% of the changes' mean size. That met our own marks. It had no case like this one, with such a species on this sort of substrate, so these values' errors may be larger. On the molecules by which we chose the PAW files, r²SCAN's shifts differed on average from those of all-electron PySCF, whose whole core relaxes, by 0.04 eV for N (1%; 8 molecules; 0.02 eV in the final-state part alone) and 0.15 eV for Al (6%; 6 molecules; 0.09 eV in the final-state part alone). In tests on Al, Cu or Ru, a line moved by 0.02 eV on average and 0.07 at most with the holes twice as far apart, at the same coverage (6 holes, in PBEsol); by 0.01 eV on average and 0.02 at most with a finer k-mesh (6 holes, in PBEsol); by 0.04 eV on average and 0.14 at most with a cutoff of 600 eV and exact projectors (6 holes, in r²SCAN). At the top of a tall species the holes' distance moved one by 0.11 eV. No thicker slab of a metal was tested. No shift of a surface species from a free molecule was checked against measurements, and such a one also has the error of the face's vacuum level. The lines are for this coverage, and include the field of the species in the other cells. In three PBEsol tests outside metals, a quarter of the coverage moved a line by 0.14 to 0.37 eV, or 14 to 27% of the species' change to the vacuum level. A line also depends on its structure: bonds 0.02 Å shorter moved one molecule's Hf 4f by 0.22 eV.", "substrate": {"about": "Its own lines are of a hole in a supercell of 64 atoms of the bulk crystal, at the slab's calculated lattice. The scales' crystals have lattices of their own, so even a pure metal's line can differ a little from the one that sets its scale.", "binding_energy_eV": {"Al 2p3/2": {"r²SCAN": 72.65, "RPBE": 72.64, "PBEsol": 72.64}}, "clean_face's_work_function_eV": {"r²SCAN": 4.07, "RPBE": 3.97, "PBEsol": 4.1}, "work_function_with_the_species_in_r²SCAN_eV": 3.71}, "lines": [{"line": "N 1s", "atom": "N1", "which_is": "N in N2H4, bonded to 2 H and N, and to Al of the surface", "atoms_like_it_with_itself": 1, "bond_lengths_ang": {"H": [1.02, 1.02], "N": [1.46], "surface Al": [2.09]}, "height_over_the_clean_face's_outermost_heavy_atom_ang": 2.4, "binding_energy_eV": {"r²SCAN": 401.27, "RPBE": 401.16, "PBEsol": 401.19}, "shifts": [{"from": "free N2H4's N bonded to 2 H and N", "eV": {"r²SCAN": -0.62, "RPBE": -0.8, "PBEsol": -0.71}, "initial-state_part_in_r²SCAN_eV": 2.72, "final-state_part_in_r²SCAN_eV": -3.34}], "in_r²SCAN": {"bader_charge_without_and_with_the_hole_e": [-1.01, -1.12], "species'_gain_of_bader_electrons_with_the_hole": 0.49, "correction_for_the_hole's_images_already_included_eV": -0.01}}, {"line": "N 1s", "atom": "N2", "which_is": "N in N2H4, bonded to 2 H and N", "atoms_like_it_with_itself": 1, "bond_lengths_ang": {"H": [1.02, 1.02], "N": [1.46]}, "height_over_the_clean_face's_outermost_heavy_atom_ang": 3.2, "binding_energy_eV": {"r²SCAN": 400.31, "RPBE": 400.2, "PBEsol": 400.19}, "shifts": [{"from": "free N2H4's N bonded to 2 H and N", "eV": {"r²SCAN": -1.58, "RPBE": -1.76, "PBEsol": -1.71}, "initial-state_part_in_r²SCAN_eV": 1.57, "final-state_part_in_r²SCAN_eV": -3.15}], "in_r²SCAN": {"bader_charge_without_and_with_the_hole_e": [-0.76, -0.96], "species'_gain_of_bader_electrons_with_the_hole": 0.57, "correction_for_the_hole's_images_already_included_eV": -0.03}}, {"line": "Al 2p3/2", "atom": "Al3", "which_is": "surface Al bonded to 7 Al, and to N of the species", "atoms_like_it_with_itself": 1, "bond_lengths_ang": {"Al": "2.83 to 3.02", "species N": [2.09]}, "height_over_the_clean_face's_outermost_heavy_atom_ang": 0.3, "binding_energy_eV": {"r²SCAN": 73.04, "RPBE": 73.05, "PBEsol": 73.03}, "shifts": [{"from": "the substrate's own line", "eV": {"r²SCAN": 0.39, "RPBE": 0.41, "PBEsol": 0.39}, "initial-state_part_in_r²SCAN_eV": 0.36, "final-state_part_in_r²SCAN_eV": 0.03}], "in_r²SCAN": {"bader_charge_without_and_with_the_hole_e": [0.6, -0.69], "correction_for_the_hole's_images_already_included_eV": 0.0}}], "agreement_of_the_functionals": {"shifts_whose_sign_they_agree_on": 3, "shifts_whose_sign_they_disagree_on": 0, "their_mean_span": "0.13 eV, or 15% of the shifts' mean size"}, "clean_face's_top_atoms'_binding_energies_in_r²SCAN_eV": ["Al bonded to 9 Al, 0.0 Å deep: 72.58", "Al bonded to 12 Al, 2.3 Å deep: 72.63"], "structure": {"about": "In Å, with z along the outward normal. The atoms with lines are numbered, and the rest of the species and the slab's nearest atoms follow.", "cell_ang": [[11.281, 0.0, 0.0], [-5.641, 9.77, 0.0], [0.0, 0.0, 21.0]], "atoms": ["N1 0.00 0.00 0.00", "N2 -0.26 -1.19 0.82", "Al3 0.00 -0.10 -2.09", "H -0.68 0.70 0.29", "H 0.90 0.37 0.31", "H 0.40 -1.88 0.48", "H -1.16 -1.53 0.49", "Al 1.43 -2.53 -2.34", "Al -1.42 -2.53 -2.38", "Al -2.83 -0.09 -2.34", "Al 2.84 -0.09 -2.34", "Al 1.41 2.37 -2.36", "Al -1.41 2.38 -2.36", "Al -1.39 0.72 -4.64", "Al 0.01 -1.69 -4.65", "Al 1.40 0.71 -4.64"]}, "run_times": ["the ground state of a slab in VASP, in PBEsol and then RPBE and then r²SCAN (70 atoms): 391 s on 16 vCPUs (AMD EPYC).", "a core hole of a slab in VASP, in PBEsol and then RPBE and then r²SCAN, 3 runs (70 atoms): 313 to 417 s each on 16 vCPUs (AMD EPYC, Intel Xeon)."]}